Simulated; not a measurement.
{"formula": "La2CoO4", "space_group": "I4/mmm", "property": "altermagnetism and spin splitting", "method": {"name": "r²SCAN+U (U = 2.3 eV on Co)", "program": "dft", "known_error": "Its classing of a given order agreed with a second analysis for all 137 antiferromagnets in our tests, so it is as sure as the calculated order and structure."}, "notes": ["In the calculated order, spins are opposed in all of the Co–Co pairs at 3.88 Å and in none at 5.49 Å. The real crystal's pattern can be another.", "The remaining notes are on the crystal's structure and ground state.", "A real form can lie above another if it is made at high pressure or temperature. DFT can also misrank two forms, as r²SCAN puts rutile above anatase, and hcp Co above bcc.", "In our tests on oxides, the gap in r²SCAN with a U missed measured ones by 0.5 eV on average, and was about as often too wide as too narrow.", "r²SCAN+U can choose the wrong magnetic order, or give one to a crystal that really has none."], "caution": "The crystal's structure or ground state is in some doubt; see the notes after the results.", "structure": {"cell": {"a": 3.885, "c": 12.712}, "sites": [["La", "4e", 0, 0, 0.3623], ["Co", "2a", 0, 0, 0], ["O", "4c", 0, 0.5, 0], ["O", "4e", 0, 0, 0.1811]], "relaxed_in": "r²SCAN+U (U = 2.3 eV on Co)", "starting_structure": "a calculated one from the Materials Project"}, "values": {"is_altermagnet": false, "largest_spin_moment_within_a_sphere_μB": 2.44}, "measured": ["Measured on La2CoO4 (phase not stated): ordered moment 2.9 μB (single crystal, for Co, same in both magnetic phases, not corrected for zero-point reduction, neutron diffraction).", "Measured on La2CoO4 (Cmce): ordered moment 2.9 μB (for Co)."], "ground_state": {"method": "r²SCAN+U", "program": "dft", "energy_above_hull_meV_per_atom": 26, "magnetic_order": "antiferromagnetic"}, "notes_on_the_results": {"notes": ["It isn't an altermagnet, since a translation takes one spin's atoms to the other's, which makes the two spins' bands the same at every k-point. None of the orders that were searched is one.", "The remaining notes are on the crystal's structure and ground state.", "Another structure of this formula, one from the Materials Project in space group Cmce, lies 13 meV per atom below the crystal."]}}